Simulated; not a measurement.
{"formula": "LiAlSi2O6", "space_group": "C2/c", "property": "spin–orbit splittings at the band edges", "method": {"name": "r²SCAN with spin–orbit coupling", "program": "dft", "known_error": "In our tests on 11 semiconductors with no atom heavier than tellurium, r²SCAN's split-off energies were typically 5% under the measured ones (in Carrier and Wei, arXiv:cond-mat/0403409), while its gaps are usually too narrow, and its spin splittings have had only one test against measurement (Sakano et al., arXiv:1205.3005)."}, "notes": ["The bands, and so the gap, were made self-consistent with spin–orbit coupling, with no atom moved.", "The crystal has an inversion, which with time reversal keeps every level twofold, so no band's spins are split.", "Coordinates of k are in the reciprocal axes of the conventional cell.", "The remaining notes are on the crystal's structure and ground state.", "The gap in r²SCAN is typically 20 to 30% too narrow, by our tests."], "structure": {"cell": {"a": 9.495, "b": 8.388, "c": 5.221, "beta": 110.42}, "sites": [["Li", "4e", 0, 0.2284, 0.25], ["Al", "4e", 0, 0.5929, 0.25], ["Si", "8f", 0.2061, 0.0937, 0.7416], ["O", "8f", 0.1095, 0.4171, 0.1416], ["O", "8f", 0.1348, 0.2673, 0.6997], ["O", "8f", 0.1441, 0.0158, 0.4367]], "relaxed_in": "r²SCAN", "starting_structure": "a measured one from the Crystallography Open Database"}, "values": {"r²SCAN_gap_without_the_coupling_eV": 6.46, "r²SCAN_gap_with_the_coupling_eV": 6.46, "valence_top_at": "zone-boundary point k = (1, 0, 0)", "conduction_bottom_at": "Γ", "valence_spin_splitting_meV": 0, "valence_spin_splitting_coefficient_α_eV_Å": 0, "conduction_spin_splitting_meV": 0, "conduction_spin_splitting_coefficient_α_eV_Å": 0}, "ground_state": {"method": "r²SCAN", "program": "dft", "energy_above_hull_meV_per_atom": 7, "magnetic_order": "none"}, "notes_on_the_results": {"notes": ["Without the coupling, neither edge is a threefold level that lies clear of the other bands, so no split-off energy is given."]}, "run_times": {"this_property": ["r²SCAN+SOC single point with band energies (20 atoms, 48 k-points, with a search for the band edges over many further k-points): 13 s on 16 vCPUs (AMD EPYC)."]}}